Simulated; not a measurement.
{"formula": "NaOsCl6", "space_group": "P4_2/m", "property": "electric field gradients and quadrupole couplings", "method": {"name": "r²SCAN+rVV10", "program": "dft", "known_error": "These runs use the DFT code's usual PAW data, as the ground state did."}, "notes": ["The gradients are for atoms at rest. Vzz is the tensor's principal value of largest size. A coupling is the size of eQVzz/h, for the isotope's tabulated quadrupole moment Q (Stone, IAEA, INDC(NDS)-0833, 2021). A site's number counts its element's sites in the structure's order.", "Spin–orbit coupling is left out, which can move the gradients at and beside Os. In our tests it moved some heavy elements' by next to nothing, and Bi's in Bi₂Se₃ by over half.", "We haven't compared a gradient at Os with measurement, so the known error doesn't cover it.", "The gradients are those of the magnetic state, whose order, uneven filling of the orbitals or slight distortion can give a site a gradient or an asymmetry that the structure's symmetry forbids. Where it makes a site's atoms differ, the largest is given. An NQR line leaves out the hyperfine field of that order, which would split it.", "The gradient at Os depends on how its open d shell is filled, which spin–orbit coupling, left out here, can change. In our tests on four salts of Fe with nearly degenerate d orbitals, the splittings were mostly 1.6 to 3 times too large.", "The remaining notes are on the crystal's structure and ground state.", "Without a U, the gap in r²SCAN+rVV10 of a compound with moments on an open d shell can be several times too narrow.", "With spin–orbit coupling a gap in r²SCAN+rVV10 is usually too narrow, so it needn't be nearer the real one than the gap without.", "The magnetic orders were compared without spin–orbit coupling, which is strong on Os, and can change which is lowest.", "r²SCAN+rVV10 can choose the wrong magnetic order, or give one to a crystal that really has none."], "caution": "The crystal's structure or ground state is in some doubt; see the notes after the results.", "structure": {"cell": {"a": 6.149, "c": 10.498}, "sites": [["Na", "2e", 0, 0, 0.25], ["Os", "2c", 0, 0.5, 0], ["Cl", "4j", 0.2133, 0.1908, 0], ["Cl", "8k", 0.2229, 0.6473, 0.1545]], "relaxed_in": "r²SCAN+rVV10", "starting_structure": "a calculated one from the Open Quantum Materials Database"}, "values": {"sites": {"Na": {"Vzz_1e21_V_per_m2": 0.46, "asymmetry": 0.01, "isotope": "23Na", "quadrupole_coupling_size_MHz": 1.16, "highest_NQR_line_MHz": 0.578}, "Os": {"Vzz_1e21_V_per_m2": -1.93, "asymmetry": 0.76, "Vzz_axis": "at right angles to c", "isotope": "189Os", "quadrupole_coupling_size_MHz": 40.2, "highest_NQR_line_MHz": 22.0}, "Cl1": {"Vzz_1e21_V_per_m2": 18.3, "asymmetry": 0.07, "isotope": "35Cl", "quadrupole_coupling_size_MHz": 36.1, "highest_NQR_line_MHz": 18.1}, "Cl2": {"Vzz_1e21_V_per_m2": 18.9, "asymmetry": 0.11, "isotope": "35Cl", "quadrupole_coupling_size_MHz": 37.4, "highest_NQR_line_MHz": 18.7}}}, "ground_state": {"method": "r²SCAN+rVV10", "program": "dft", "energy_above_hull_meV_per_atom": 0, "magnetic_order": "antiferromagnetic"}, "notes_on_the_results": {"notes": ["By Löwdin's projections in the DFT code, Os's d orbitals hold 6.14 electrons, and dxy + dx²−y² − (dxz + dyz)/2 − dz² is −0.02, with z along the axis of Vzz. These counts move charge from anions to cations, so they compare only between sites with like neighbours, and to about 0.03 electron. A positive imbalance makes Vzz more positive, but uneven p orbitals, which aren't counted, often outweigh it.", "The remaining notes are on the crystal's structure and ground state.", "The ground state's band edges weren't searched for again with spin–orbit coupling, so its gap with that may be too wide."]}, "run_times": {"this_property": ["r²SCAN+rVV10 single point with electric field gradients (32 atoms, 54 k-points, spin-polarised): 88 s on 4 vCPUs (Intel Xeon).", "r²SCAN+rVV10 single point (32 atoms, 54 k-points, spin-polarised): 1.9 min on 16 vCPUs (Intel Xeon).", "Together these used 37 vCPU-minutes."]}}